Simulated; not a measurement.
{"formula": "La7PtBr12", "space_group": "R-3", "property": "Bader charges", "method": {"name": "r²SCAN+rVV10, with Bader's analysis of the density", "program": "our DFT code", "known_error": "In our tests on over 100 crystals, our DFT code's and VASP's mean charges of an element differed by 0.01 e in the median, and by about 0.3 e at most, in perchlorates, where our DFT code's match a calculation with all the electrons."}, "notes": ["Sites are numbered by element in the order of the structure's list, and are given only where an element's atoms differ by 0.05 e or more.", "A Bader charge is not an oxidation state: in a salt it's usually smaller, and in an alloy it also counts how the atoms share the space.", "Our own script averages the atoms' charges, and gives any maximum of the density on a bond between two like atoms of a non-metal or metalloid to those atoms.", "Electrons between the atoms, as in an electride, count as an atom's unless the density has a maximum there.", "The values leave out spin–orbit coupling."], "structure": {"cell": {"a": 15.465, "c": 10.116}, "sites": [["La", "3a", 0, 0, 0], ["La", "18f", 0.0434, 0.1672, 0.3327], ["Pt", "3b", 0, 0, 0.5], ["Br", "18f", 0.0282, 0.5908, 0.1604], ["Br", "18f", 0.0497, 0.1897, 0.8505]], "relaxed_in": "r²SCAN+rVV10", "starting_structure": "a calculated one from the Alexandria database"}, "values": {"mean_charges_e": {"La": 1.66, "Pt": -2.74, "Br": -0.74}, "charges_of_unlike_sites_e": {"La1": 1.52, "La2": 1.69}, "mean_basin_volumes_Å3": {"La": 23.8, "Pt": 38.3, "Br": 40.3}}, "ground_state": {"method": "r²SCAN+rVV10", "program": "our DFT code", "energy_above_hull_meV_per_atom": 44, "magnetic_order": "none"}, "run_times": {"this_property": ["Our DFT code, r²SCAN+rVV10 single point with Bader charges (20 atoms, 162 k-points): 45 s on 16 vCPUs (Intel Xeon)."]}}